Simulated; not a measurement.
{"formula": "TaV2P", "space_group": "Cmcm", "property": "Bader charges", "method": {"name": "r²SCAN, with Bader's analysis of the density", "program": "our DFT code", "known_error": "In our tests on over 100 crystals, our DFT code's and VASP's mean charges of an element differed by 0.01 e in the median, and by about 0.3 e at most, in perchlorates, where our DFT code's match a calculation with all the electrons."}, "notes": ["A Bader charge is not an oxidation state: in a salt it's usually smaller, and in an alloy it also counts how the atoms share the space.", "Our own script averages the atoms' charges, and gives any maximum of the density on a bond between two like atoms of a non-metal or metalloid to those atoms.", "Electrons between the atoms, as in an electride, count as an atom's unless the density has a maximum there.", "The values leave out spin–orbit coupling."], "values": {"mean_charges_e": {"Ta": 0.62, "V": 0.63, "P": -1.88}, "mean_basin_volumes_Å3": {"Ta": 16.6, "V": 11.2, "P": 16.6}}, "structure": {"cell": {"a": 3.277, "b": 9.202, "c": 7.361}, "sites": [["Ta", "4c", 0, 0.0439, 0.25], ["V", "8f", 0, 0.351, 0.0514], ["P", "4c", 0, 0.7592, 0.25]], "relaxed_in": "r²SCAN", "starting_structure": "a calculated one from the Alexandria database"}, "ground_state": {"method": "r²SCAN", "program": "our DFT code", "energy_above_hull_meV_per_atom": 0, "magnetic_order": "none"}, "run_times": {"this_property": ["Our DFT code, r²SCAN single point with Bader charges (8 atoms, 800 k-points): 53 s on 4 vCPUs (AMD EPYC)."]}}